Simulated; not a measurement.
{"formula": "Pb", "space_group": "Fm-3m", "property": "the elastic constants, and the bulk, shear and Young's moduli, in a hybrid", "method": {"name": "small strains in a hybrid, starting from the crystal as relaxed in PBE0", "program": "dft", "run_in": "PBE0", "in_general": "The crystal is strained slightly along each independent direction, in the hybrid that relaxed it and its own magnetic order. Each cell's atoms are relaxed on a coarse k-mesh, and r²SCAN's change of stress on a fine one corrects for that, except in a magnetic or correlated insulator, or where a strain nearly closes r²SCAN's gap. The moduli are Hill's means at 0 K. The DFT code relaxes the crystal and each strained cell's atoms, and gives the stresses. Our own scripts combine them and fit the constants.", "caveats": ["Those differ slightly, which adds to the error of any difference between the runs, and can by itself fail a check."]}, "caution": "Some of these results are doubtful; see the notes after them.", "values": {"bulk_modulus_in_GPa": 45, "shear_modulus_in_GPa": null, "Young's_modulus_in_GPa": null}, "structure": {"cell": {"a": 4.979}, "sites": [["Pb", "4a", 0, 0, 0]], "relaxed_in": "PBE0", "starting_structure": "a measured one from the Crystallography Open Database"}, "notes_on_the_results": {"notes": ["There are no reliable elastic constants in PBE0. The stiffness against some strain depends too strongly on the k-mesh. With 2,000 k-points on the coarse mesh in place of 1,331, the bulk and shear moduli are 45.3 and 4.3 GPa, and single strains' stiffnesses move by up to 85%.", "A linear fit to the stresses all the same gives, in GPa, C₁₁ = 59.0, C₁₂ = 38.2, C₄₄ = 22.2 (atoms relaxed under strains of about 2%). Hill's mean of those gives a bulk modulus of 45.1 GPa and a shear modulus of 16.4 GPa. These numbers may be far off, and don't count as results.", "Of them, the bulk modulus does hold on both meshes."], "on_the_method": {"caveats": ["There are no reliable elastic constants in PBE0. The stiffness against some strain depends too strongly on the k-mesh. With 2,000 k-points on the coarse mesh in place of 1,331, the bulk and shear moduli are 45.3 and 4.3 GPa, and single strains' stiffnesses move by up to 85%."]}}, "run_times": {"this_calculation": ["r²SCAN relaxation in a fixed cell for the elastic constants (1 atom, 23×23×23 k-mesh, 1 step): 5 s on 4 vCPUs (AMD EPYC).", "r²SCAN relaxation in a fixed cell for the elastic constants, 2 runs (1 atom, 23×23×23 k-mesh, 1 step): 5 s each on 16 vCPUs (AMD EPYC).", "PBE0 relaxation in a fixed cell for the elastic constants, 2 runs (1 atom, 11×11×11 k-mesh, 1 step): 38 to 39 s each on 16 vCPUs (Intel Xeon).", "r²SCAN single point for the elastic constants, 4 runs (1 atom): from 5 s (11×11×11 k-mesh) to 6 s (2,000 k-points) on 4 vCPUs (AMD EPYC), summing to 22 s.", "r²SCAN single point for the elastic constants, 2 runs (1 atom, 23×23×23 k-mesh): 10 to 11 s each on 4 vCPUs (AMD EPYC).", "PBE0 single point for the elastic constants, 2 runs (1 atom, 2,000 k-points): 48 to 57 s each on 16 vCPUs.", "Together these used 54 vCPU-minutes."]}}